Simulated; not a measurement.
{"formula": "CrMn3Ir12", "space_group": "P4/mmm", "property": "plasma frequency and Fermi velocity", "method": {"name": "r²SCAN", "program": "The DFT code and BoltzTraP2 26.3.1", "known_error": "In our tests on 28 metals, its plasma frequencies missed the measured ones by 13% in the median and were mostly too high, most of all in the magnets Fe and FeSn, at 1.7 and 2.6 times the measured."}, "notes": ["BoltzTraP2 interpolated the bands from 1539 irreducible k-points. The sums over the Fermi surface are at 300 K, without spin–orbit coupling. The plasma frequency is Drude's, unscreened. All electrons are taken to have one mean free path λ, which isn't calculated. Correlations that make electrons heavier are left out.", "These are the figures of the magnetic order that is given, and can change much with that order.", "The remaining notes are on the crystal's structure and ground state.", "r²SCAN puts the magnetic metals Cr, Fe and Co too low in energy beside many of their compounds, so one that has been made can seem unstable, most of all where that element is among its competing phases.", "r²SCAN can give a metal moments that are too large, or that the real one lacks, and can choose the wrong order."], "values": {"plasma_frequency_eV": 4.97, "rms_fermi_velocity_1e5_m_per_s": 3.99, "resistivity_times_mean_free_path_1e-16_ohm_m2": 8.78, "lowest_plasma_frequency_eV": 3.81, "highest_plasma_frequency_eV": 5.45, "resistivity_times_mean_free_path_along_best_axis_1e-16_ohm_m2": 7.34, "resistivity_times_mean_free_path_along_worst_axis_1e-16_ohm_m2": 14.4, "spin_polarisation_of_current_percent": 11}, "structure": {"cell": {"a": 3.81, "c": 15.299}, "sites": [["Cr", "1a", 0, 0, 0], ["Mn", "1b", 0, 0, 0.5], ["Mn", "2g", 0, 0, 0.2489], ["Ir", "1c", 0.5, 0.5, 0], ["Ir", "1d", 0.5, 0.5, 0.5], ["Ir", "2h", 0.5, 0.5, 0.2494], ["Ir", "4i", 0, 0.5, 0.1229], ["Ir", "4i", 0, 0.5, 0.3746]], "relaxed_in": "r²SCAN", "starting_structure": "a calculated one from the Alexandria database"}, "ground_state": {"method": "r²SCAN", "program": "dft", "energy_above_hull_meV_per_atom": 16, "magnetic_order": "ferrimagnetic"}, "notes_on_the_results": {"notes": ["The plasma frequency is 5.45 eV in the ab plane and 3.81 along c, with a root mean square of 4.97.", "The resistivity times λ is 7.34 × 10⁻¹⁶ Ω m² in the ab plane and 14.4 along c, with a harmonic mean of 8.78.", "The mean plasma frequency is 3.70 eV for the majority spin and 3.32 eV for the minority spin, which add in squares. In these sums the two spins have 0.50 and 0.32 states per eV and atom, with root-mean-square velocities of 3.81 and 4.27 × 10⁵ m/s. With one relaxation time, the current's spin polarisation is 11%, in favour of the majority spin."]}, "run_times": {"this_property": ["r²SCAN single point with band energies, 18 runs (16 atoms, 972 k-points, spin-polarised): from 42 s (bands at 98 k-points) to 2.5 min (bands at 255 k-points) on 16 vCPUs, summing to 24 min.", "BoltzTraP2, band interpolation and Boltzmann transport, 5 runs (16 atoms): from 11 s (35 bands, 45 irreducible k-points) to 56 s (37 bands, 1,539 irreducible k-points) on 4 vCPUs (AMD EPYC), summing to 2.0 min.", "Together these used 6.5 vCPU-hours."]}}